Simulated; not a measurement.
{"formula": "LiAc2TcO6", "space_group": "P2_1/c", "property": "refractive index and optical absorption", "method": {"name": "r²SCAN by independent particles, moved to HSE06's gap, without excitons, local fields, phonons or spin–orbit coupling", "program": "dft", "known_error": "We have no test on magnets, and in our tests on 54 other crystals with direct gaps over 1.2 eV, it missed the refractive index measured below the gap by 3% on average."}, "notes": ["Spin–orbit coupling, which is left out, may change the gap and this spectrum.", "The onsets share the error of HSE06's gap. In our one test on a magnet of a 4d or 5d metal HSE06's gap was about 2 eV wider than the measured one, and in 44 magnetic insulators of 3d metals it missed by 0.7 eV on average.", "The remaining notes are on the crystal's structure and ground state.", "r²SCAN can choose the wrong magnetic order, or give one to a crystal that really has none."], "caution": "Some of these results are doubtful; see the notes after them.", "values": {"refractive_index_at_long_wavelengths": 2.44, "electronic_permittivity": 5.98, "refractive_index_at_589_nm": 1.27, "refractive_index_at_589_nm_by_polarisation": {"at 53° from b": 0.19, "at 25° from c": 1.22, "at 45° from b": 2.4}, "birefringence_at_long_wavelengths": 0.307, "birefringence_at_589_nm": 2.217, "abbe_number": null, "onset_of_direct_absorption_at_1_per_μm_eV": 1.66, "onset_above_band_gap_eV": 0.07, "onset_of_direct_absorption_at_10_per_μm_eV": 1.72, "direct_absorption_at_589_nm_per_μm": 5.7, "efficiency_of_an_ideal_solar_cell_0.5_μm_thick_by_direct_absorption_percent": 21.3}, "structure": {"cell": {"a": 5.738, "b": 5.644, "c": 9.768, "beta": 126.15}, "sites": [["Li", "2a", 0, 0, 0], ["Ac", "4e", 0.2525, 0.0132, 0.7485], ["Tc", "2d", 0.5, 0, 0.5], ["O", "4e", 0.1984, 0.002, 0.2594], ["O", "4e", 0.2758, 0.7305, 0.035], ["O", "4e", 0.3065, 0.2463, 0.0311]], "relaxed_in": "r²SCAN", "starting_structure": "a calculated one from the Alexandria database"}, "ground_state": {"method": "r²SCAN", "program": "dft", "energy_above_hull_meV_per_atom": 0, "magnetic_order": "antiferromagnetic"}, "notes_on_the_results": {"notes": ["Every transition is moved up by 1.33 eV, which makes the least direct gap 1.66 eV, as in HSE06. The band gap in HSE06 is 1.59 eV, and without phonons nothing is absorbed between the two.", "The transition across r²SCAN's least direct gap is forbidden or nearly so: its Kane energy 2|p|²/m is under 0.01 eV. No transition at that point up to 3.0 eV higher has a mean Kane energy of 1 eV. But absorption is strong just above that gap, so the transition across the least direct gap doesn't describe the edge.", "Some polarisation reaches 1 per μm at 1.66 eV, and at 1.75 eV all of them do, a spread of 0.09 eV. The first polarisation lies at 56° from b and the last at 43° from a, 86° apart.", "Up to 9 eV, the mean ε₂, smoothed by 0.1 eV, has 6 peaks, of which the lowest in energy and the most prominent are 8.1 at 1.8 eV, 1.6 at 2.6 eV, 3.4 at 5.3 eV and 6.8 at 9.0 eV.", "Light of 589 nm lies above the direct gap, so the index there is the real part of a complex one, which we haven't tested and which can change fast with the wavelength. The mean index doesn't rise from 656 nm to 486, where it is 2.52 and 2.48, so it has no Abbe number.", "The mean indices, the absorption, its onsets and the efficiency are from n and k averaged over the three principal polarisations, whose permittivities are the eigenvalues of the complex tensor. The electronic permittivity is the mean of those eigenvalues in the static limit, and so needn't be the mean index squared. At 589 nm the three polarisations have indices of 0.19, 1.22 and 2.40, and coefficients 4πk/λ of 14, 3.2 and 0.04 per μm. The onsets that are given for single polarisations are for linear ones, which needn't be these. Where the polarisations differ much, a real film or powder can be far from their mean, depending on its grains' size and orientation. Strong transitions at lower photon energies push at least one polarisation's ε₁ near or below zero there. Local fields and those transitions' lifetimes would move and weaken that resonance, so the values at this wavelength are only rough.", "Sunlight (AM1.5G) offers 25.9 mA/cm² above the band gap of 1.59 eV, of which a film 500 nm thick on a mirror, with no reflection at its front, absorbs 18.0 by direct transitions. With only the radiative loss of a perfect absorber with that gap, a film's efficiency would be 21.3%. That is as uncertain as the absorption near the edge.", "The shift exceeds the gap that it corrects, so the strength of the absorption near the edge is uncertain. Where that absorption is strong, the index is uncertain too, even at long wavelengths. In a magnet one shift for all transitions is crude, and those within an ion's own shell, which colour many such crystals, are missing. Its magnetic order, with its orbitals, has less symmetry than the given structure, and so adds to any difference between polarisations. Domains, or warmth, would average that part out.", "HSE06 can hold up moments and open a false gap in a compound of a 4d or 5d metal that is really a metal, as many ruthenates and molybdates are.", "The remaining notes are on the crystal's structure and ground state.", "In its magnetic order, a distortion shifts atoms by up to 0.01 Å, which is averaged out in the structure that is given.", "The ground state's band edges weren't searched for again with spin–orbit coupling, so its gap with that may be too wide.", "Without a U, the gap in r²SCAN of a compound with moments on an open d shell can be several times too narrow."]}, "run_times": {"this_property": ["HSE06 single point with band energies (40 atoms, 8 k-points, bands at 3 k-points, spin-polarised): 1.8 min on 32 vCPUs (Intel Xeon).", "r²SCAN single point with independent-particle optics (40 atoms, 180 k-points, 229 empty bands, k·p interpolation between the k-points, spin-polarised): 3.1 h on 32 vCPUs (Intel Xeon).", "r²SCAN single point with independent-particle optics (40 atoms, 180 k-points, 1 k-point for the optics, 162 empty bands, spin-polarised): 5.0 min on 16 vCPUs (AMD EPYC).", "Together these used 103 vCPU-hours."]}}